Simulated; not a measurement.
{"formula": "MgIrGe", "space_group": "P4/nmm", "property": "plasma frequency and Fermi velocity", "method": {"name": "r²SCAN", "program": "The DFT code and BoltzTraP2 26.3.1", "known_error": "In our tests on 28 metals, its plasma frequencies missed the measured ones by 13% in the median and were mostly too high, most of all in the magnets Fe and FeSn, at 1.7 and 2.6 times the measured."}, "notes": ["BoltzTraP2 interpolated the bands from 196 irreducible k-points. The sums over the Fermi surface are at 300 K, without spin–orbit coupling. The plasma frequency is Drude's, unscreened. All electrons are taken to have one mean free path λ, which isn't calculated. Correlations that make electrons heavier are left out."], "caution": "The crystal's structure or ground state is in some doubt; see the notes after the results.", "structure": {"origin_choice": 2, "cell": {"a": 4.1, "c": 6.115}, "sites": [["Mg", "2c", 0.25, 0.25, 0.3104], ["Ir", "2a", 0.75, 0.25, 0], ["Ge", "2c", 0.25, 0.25, 0.7577]], "relaxed_in": "r²SCAN", "starting_structure": "a calculated one from the Alexandria database"}, "values": {"plasma_frequency_eV": 4.48, "rms_fermi_velocity_1e5_m_per_s": 5.6, "resistivity_times_mean_free_path_1e-16_ohm_m2": 14.4, "lowest_plasma_frequency_eV": 3.62, "highest_plasma_frequency_eV": 4.85, "resistivity_times_mean_free_path_along_best_axis_1e-16_ohm_m2": 12.7, "resistivity_times_mean_free_path_along_worst_axis_1e-16_ohm_m2": 19.6}, "ground_state": {"method": "r²SCAN", "program": "dft", "energy_above_hull_meV_per_atom": 60, "magnetic_order": "none"}, "notes_on_the_results": {"notes": ["The plasma frequency is 4.85 eV in the ab plane and 3.62 along c, with a root mean square of 4.48. On their own k-mesh, these sums have 0.42 states per eV and atom at the Fermi level.", "The resistivity times λ is 12.7 × 10⁻¹⁶ Ω m² in the ab plane and 19.6 along c, with a harmonic mean of 14.4.", "The remaining notes are on the crystal's structure and ground state.", "The crystal lies 60 meV per atom above another structure of this formula, one from OQMD in space group Pnma."]}, "run_times": {"this_property": ["r²SCAN single point with band energies, 3 runs (6 atoms, 490 k-points): from 13 s (bands at 196 k-points) to 22 s (bands at 320 k-points) on 4 vCPUs (Intel Xeon), summing to 50 s.", "BoltzTraP2, band interpolation and Boltzmann transport, 2 runs (6 atoms, 2 bands): 4 s (84 irreducible k-points) and 5 s (196 irreducible k-points) on 4 vCPUs (AMD EPYC).", "Together these used 3.9 vCPU-minutes."]}}